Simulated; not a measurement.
{"formula": "Y8RuAu2", "space_group": "C2/m", "property": "relaxed structure and formation energy", "method": {"name": "r²SCAN", "program": "our DFT code", "known_error": "On alloys and other crystals with few anions or none in our tests, it missed measured formation enthalpies by 0.05 eV per atom and volumes by 1.5% on average. Its competing phases and elements may have used any of our builds. Put on one zero, their energies agreed within 0.13 meV per atom in nine of ten, but about one magnetic run in fifty ended in another state."}, "notes": ["A learned potential took the relaxation's first steps, and DFT finished it. No distortion of lower symmetry was looked for, except any that an order of spins or orbitals brings, so the crystal may be unstable against one.", "The values with spin–orbit coupling rest on a further run, with no atom moved and the spins started along c. All the others leave it out. In our tests on six compounds, our DFT code and VASP differed by 0.01 eV per atom on average in the coupling's effect on the formation energy.", "The hull is built from a list of measured and predicted phases of these elements, in the same method. Most of those were relaxed by a learned potential and then loosely by DFT, which in a few left the potential's cell as it was.", "In our tests the cohesive energies of 22 transition metals missed by 0.4 eV per atom on average, and a compound carries its elements' errors in proportion.", "The states at the Fermi level are averaged over about 0.1 eV.", "A label such as Y1 counts that element's sites, in the structure's order.", "The formation energy is relative to hcp Y (ferromagnetic in r²SCAN, unlike the real metal; the moments lower that metal by about 40 meV per Y atom), hcp Ru and fcc Au.", "Our list of phases has no other structure of this formula, so none was compared."], "caution": "Some of these results are doubtful; see the notes after them.", "values": {"formation_energy_eV_per_atom": -0.451, "energy_above_hull_meV_per_atom": 43, "cohesive_energy_eV_per_atom": 4.64, "band_gap_eV": 0.0, "states_at_fermi_level_per_eV_per_atom": 0.64, "unenhanced_sommerfeld_coefficient_mJ_per_K2_per_mol_of_atoms": 1.51, "density_g_per_cm3": 6.84, "volume_Å3_per_atom": 26.63, "magnetic_order": "ferromagnetic", "kind_of_order_is_decided_in_this_method": false, "net_moment_μB_per_formula_unit": 0.6, "formation_energy_with_spin_orbit_eV_per_atom": -0.468, "band_gap_with_spin_orbit_eV": 0.0, "states_at_fermi_level_with_spin_orbit_per_eV_per_atom": 0.65, "dimensions_of_bonding": 3, "is_polar": false, "nearest_neighbours_Å": {"Y–Au": 2.85, "Y–Ru": 2.9}, "neighbours": {"Y1": "1 Ru at 2.91 Å, 2 Au at 3.35 Å and 8 Y at 3.40 to 3.76 Å", "Y2": "3 Au (1 at 2.89 and 2 at 3.19 Å), 1 Ru at 2.90 Å and 7 Y (4 at 3.42, 2 at 3.47 and 1 at 3.76 Å)", "Y3": "3 Au (1 at 2.85 and 2 at 3.29 Å) and 6 Y at 3.42 to 3.56 Å", "Y4": "1 Au at 2.92 Å, 2 Ru at 3.06 Å and 5 Y (1 at 3.27, 2 at 3.40 and 2 at 3.42 Å)", "Ru": "8 Y (2 at 2.90, 2 at 2.91 and 4 at 3.06 Å) [cube]", "Au": "9 Y at 2.85 to 3.35 Å"}, "lowest_mixture_of_other_formulas": [{"formula": "Y2Au", "space_group": "Pnma", "share_of_atoms": 0.545, "formation_energy_eV_per_atom": -0.709, "structure_is_from": "the Materials Project"}, {"formula": "Y3Ru", "space_group": "Pnma", "share_of_atoms": 0.364, "formation_energy_eV_per_atom": -0.293, "structure_is_from": "the Materials Project"}, {"formula": "Y", "share_of_atoms": 0.091}], "energy_above_that_mixture_meV_per_atom": 43}, "structure": {"cell": {"a": 17.429, "b": 5.161, "c": 6.818, "beta": 107.22}, "sites": [["Y", "4i", 0.0902, 0, 0.4341], ["Y", "4i", 0.1616, 0, 0.9656], ["Y", "4i", 0.3004, 0, 0.6909], ["Y", "4i", 0.4697, 0, 0.2054], ["Ru", "2a", 0, 0, 0], ["Au", "4i", 0.3139, 0, 0.2842]], "relaxed_in": "r²SCAN", "before_relaxation": {"source": "a calculated one from the Alexandria database", "space_group": "C2/m", "cell": {"a": 17.437, "b": 5.163, "c": 6.858, "beta": 107.4}, "sites": [["Y", "4i", 0.0907, 0, 0.4349], ["Y", "4i", 0.1614, 0, 0.9666], ["Y", "4i", 0.3006, 0, 0.6922], ["Y", "4i", 0.4708, 0, 0.2057], ["Ru", "2a", 0, 0, 0], ["Au", "4i", 0.315, 0, 0.2859]]}}, "notes_on_the_results": {"notes": ["The magnetic order is undecided, since a rougher run with opposed spins, which are slight within the atomic spheres, ended near or below parallel spins and wasn't followed up. DFT often gives a metal weak moments that the real one lacks, so this one's may not be real."]}, "run_times": {"relaxation_and_ground_state": ["The learned potential PET-MAD, first guess at the structure, which DFT may not use (11 atoms): 13 s on 4 vCPUs (AMD EPYC).", "Our DFT code, r²SCAN single point, 2 runs (11 atoms): 18 s (135 k-points, light settings) and 23 s (36 k-points, spin-polarised) on 4 vCPUs (AMD EPYC).", "Our DFT code, r²SCAN single point, 11 runs: from 11 s (11 atoms, 128 k-points, spin-polarised, light settings) to 95 s (22 atoms, 64 k-points, spin-polarised, light settings) on 16 vCPUs (AMD EPYC), summing to 5.5 min.", "Our DFT code, r²SCAN relaxation, 2 runs (11 atoms, 144 k-points): 19 s (5 steps) and 35 s (spin-polarised, 6 steps) on 16 vCPUs (AMD EPYC).", "Our DFT code, r²SCAN single point with band energies (11 atoms, 320 k-points, bands at 233 k-points, spin-polarised): 55 s on 16 vCPUs (AMD EPYC).", "Our DFT code, r²SCAN single point with density of states (11 atoms, 72 k-points, 576-point k-mesh for the density of states, spin-polarised): 27 s on 16 vCPUs (AMD EPYC).", "Our DFT code, r²SCAN+SOC single point with density of states (11 atoms, 72 k-points, 576-point k-mesh for the density of states): 83 s on 16 vCPUs (AMD EPYC).", "Together these used 2.5 vCPU-hours."]}}